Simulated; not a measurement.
{"formula": "Nb4NiRh4", "space_group": "I4/mmm", "property": "optical response and colour of a metal", "method": {"name": "r²SCAN", "program": "dft", "known_error": "In our tests on 21 metals, its reflectance near 633 nm missed the measured one by 4 percentage points in the median, but by 19 to 28 in copper, TiN and AuAl₂, and in an earlier test by 38 in VN."}, "notes": ["The spectrum is that of independent particles, without local fields or spin–orbit coupling. The free electrons' damping isn't calculated, but taken as 0.1 eV. The transitions between bands are smeared by 0.1 eV, and their lifetimes, which would smooth peaks and dips, are left out.", "A reflectance is a flat surface's at normal incidence, and the colour is that of its mirror reflection in daylight. They and ε are means over polarisations. The film is free-standing and has that mean ε, and the sunlight is AM1.5G. The sphere is far smaller than the wavelength, and a value for a range is a mean over photon energy. The dip is the lowest clear local minimum from 390 to 750 nm, and its place is only rough.", "The lowest plasmon is taken as the first energy at which ε₁ rises through zero with an ε₂ under 2, or under 5 if that zero is sharp. The strongest peak of energy loss can lie far higher. Over 8 eV ε₁ often grazes zero, so the plasmon can be many eV wide, and another zero could have counted. Its energy hasn't been tested against measurement."], "structure": {"cell": {"a": 8.518, "c": 3.764}, "sites": [["Nb", "8i", 0.3136, 0, 0], ["Ni", "2a", 0, 0, 0], ["Rh", "8h", 0.339, 0.339, 0]], "relaxed_in": "r²SCAN", "starting_structure": "a calculated one from the Alexandria database"}, "values": {"unscreened_plasma_energy_of_free_electrons_eV": 3.35, "least_unscreened_plasma_energy_over_polarisations_eV": 3.17, "polarisation_of_plasmon_and_onset": "along c", "lowest_plasmon_eV": 10.13, "interband_onset_eV": null, "reflectance_percent": {"450 nm": 62, "550 nm": 61, "633 nm": 60, "650 nm": 60}, "permittivity_at_633_nm": {"ε1": 8.7, "ε2": 36}, "dip_in_reflectance": {"wavelength_nm": 700, "reflectance_percent": 59}, "interband_ε2": {"0.5 eV": 86, "0.75 eV": 58, "1 eV": 43, "1.25 eV": 38, "1.5 eV": 38, "2 eV": 36, "3 eV": 29, "5 eV": 11}, "colour_CIELAB": {"L*": 82, "a*": -1, "b*": -1, "C*": 1}, "sunlight_absorbed_by_an_opaque_piece_percent": 38, "daylight_through_a_10_nm_film_percent": 11, "width_of_hyperbolic_range_eV": 0.0, "absorption_of_a_small_sphere_in_water_um2_per_um3": {"400 to 700 nm": 7.6, "700 to 1350 nm": 3.3}, "mean_interband_ε2_from_800_to_2500_nm": 49}, "ground_state": {"method": "r²SCAN", "program": "dft", "energy_above_hull_meV_per_atom": 53, "magnetic_order": "none"}, "notes_on_the_results": {"notes": ["The free electrons' plasma energy is 3.35 eV (3.2 across c and 3.7 along c). The plasmon is given for light polarised along c, where the crystal conducts best. That polarisation's ε₁ first rises through zero at 1.08 eV, but with an ε₂ of 33 that is too damped to count as a plasmon. The lowest zero that is sharp, or has little loss, is the plasmon at 10.13 eV.", "For light polarised along c, the ε₂ of the transitions between bands is already over 1 at 0.3 eV, the lowest energy that is looked at, so no onset is given. A clear window, in which it stays under 1 just above the plasmon, is looked for only where the plasmon lies under 5 eV.", "At 633 nm, depending on the polarisation, it reflects 59% across c and 62% along c, a contrast of 3 points.", "The absorption of a small sphere of it in water has no strong, clear peak between 0.5 and 5 eV, but rises to 40 μm² per μm³ by 5 eV. The sphere's plasmon needs ε₁ near −3.5 and a small ε₂.", "From 0.71 eV to 1.08 eV, ε₁ is negative for one polarisation and positive for another, and that is the widest of several such stretches. But to count as hyperbolic it has to be larger in size than ε₂ in both, and no such range is 0.05 eV wide. Within that stretch it comes nearest at 0.99 eV, where ε is 10 + 48i across c and −8.0 + 36i along c."]}, "run_times": {"this_property": ["r²SCAN single point with independent-particle optics (9 atoms, 648 k-points, 158 bands, k·p interpolation between the k-points): 2.3 min on 4 vCPUs (Intel Xeon)."]}}